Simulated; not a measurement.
{"material": "amorphous SiO₂/largely crystalline HfO₂ with an oxide layer of 75% Y and 25% Li", "family": "dipole layers between amorphous silica and largely crystalline hafnia", "design": {"dopant": "Li", "codopant": "Y", "share": 75}, "added_cations_1e14_per_cm2": {"Li": 1.81, "Y": 5.44}, "method": "Learned potentials made this structure. NEP89 quenched the two films, and PET-MAD relaxed them, and then, with every mass set to 25 u, melted the middle of the stack at 5000 K, held it at 3200 K for 4.5 ps, cooled it to 1400 K in 9 ps and then to 100 K, and relaxed it. r²SCAN at 500 eV (PAW, Γ point, dipole correction) then relaxed it for up to 12 steps, towards 0.12 eV/Å. Atoms tagged 0 stayed where the potentials put them, and those tagged 2 moved as one body. The undoped stacks' and crystalline oxides' values were calculated beforehand in the DFT code, with the same PAW files. A threshold shift is the vacuum step of a blank, which is the same stack with a layer of HfO₂, less this stack's.", "check_against_measurements": "This method missed its check: for six elements, differences between mean shifts were 0.32 V off, where 0.25 was allowed and predicting no change gives 0.44. That supports a large change's direction, and not its size. The other quantities are unchecked. No measured shift was compared for Li. Measured with Y alone, in other stacks: −0.14 V for 0.1 nm of its oxide, and −0.22 V for 0.7 nm (Zheng et al., IEEE Transactions on Electron Devices, 2022).", "limits": "There is no silicon channel, gate metal or fixed charge, and the layer was put at the interface by hand. The potentials have no explicit long-range electrostatics. PET-MAD's energies favour large dipoles more than r²SCAN's do, so it probably exaggerates differences between layers. The slab's free faces can set its gap. The melt's height is fixed by an assumed volume for each oxide, which the added thickness mostly repeats.", "note": "This is one small glass. Its step scatters from glass to glass by 0.6 to 1.2 V, depending on the layer, so only the mean of many is a prediction. A state's shares are as the DFT code divides it among the atoms, and another division would give other shares.", "zero_of_the_shifts": "The blank only adds HfO₂ to HfO₂, which should shift nothing, yet its vacuum step lies 0.26 ± 0.05 V from that of the stack with no layer, for an unknown cause. So the zero of these shifts is unsure by about that much, and those from the blank were mostly more negative than the measured ones.", "threshold_shift_of_all_cells_V": {"mean": -0.529, "standard_error": 0.073, "cells": 128, "mean_from_the_stack_with_no_layer": -0.265}, "r2SCAN": {"vacuum_step_hafnia_less_silica_eV": -0.331, "slab_gap_eV": 4.214, "highest_filled_state_shares": {"Si": 0.0, "O": 0.95, "Hf": 0.05, "Y": 0.0, "Li": 0.0}, "lowest_empty_state_shares": {"Si": 0.18, "O": 0.63, "Hf": 0.06, "Y": 0.12, "Li": 0.01}, "threshold_shift_V": -0.917, "largest_force_left_eV_per_angstrom": 0.088, "dopants": {"Li": {"effective_coordination_number": 3.25, "oxygen_bond_angstrom": 2.008, "share_of_its_oxygens_on_Si": 0.29, "share_of_its_oxygens_on_Hf": 0.71}, "Y": {"effective_coordination_number": 5.08, "oxygen_bond_angstrom": 2.245, "share_of_its_oxygens_on_Si": 0.59, "share_of_its_oxygens_on_Hf": 0.52}}, "Si_O_Si_bridges": 41, "oxygens_on_one_Si": 14, "O_O_bonds": 0}, "structure_from_the_learned_potentials": {"cell_angstrom": [10.5, 10.5, 29.0], "elements": "Si O O O O O O Si O Si O O Si O Si Si O O O O O O O Si O Si Si Si O Si O O Si O Si O O O Si Si O O O O O O Si Si O O O O O O Si Si O O O O O Si Si O O O O Si O Si O Si Hf O O Hf O O Hf Hf Hf O O Hf O O Hf O O O O O O Hf Hf O O Hf O O O O O O O O Hf O O Hf O O Hf Hf O O Hf O O O O O O Hf O Hf O O O Hf O O O Hf Hf Hf Hf O O O O O Hf Hf O Y O O O O Y O O O O Li Li Y Y Y Y O", "tags": "111010101010111010011001010101100011111010010110000111001101001101000001211112221112221121212212111211121112221221221211222121111212212121212222111111111111111111", "positions_angstrom": [[7.035, 3.883, 11.954], [1.852, 4.574, 16.051], [9.166, 5.671, 15.165], [4.388, 4.452, 6.227], [10.156, 8.843, 12.261], [7.135, 4.186, 6.16], [10.416, 0.554, 14.144], [8.097, 5.47, 6.535], [5.575, 4.566, 11.821], [2.338, 1.19, 5.971], [6.518, 1.219, 9.937], [5.652, 2.505, 7.604], [5.704, 7.58, 9.764], [6.931, 6.563, 10.061], [10.479, 2.138, 13.81], [0.326, 8.301, 8.596], [10.366, 0.315, 10.538], [5.387, 7.601, 8.205], [7.51, 8.94, 7.138], [4.989, 0.508, 11.696], [1.084, 5.649, 13.808], [2.685, 3.723, 7.939], [7.8, 0.941, 7.729], [0.744, 1.55, 11.032], [9.202, 10.196, 5.583], [6.424, 10.47, 10.973], [0.176, 9.542, 5.914], [1.904, 4.444, 14.427], [9.549, 5.746, 5.834], [3.612, 0.662, 10.81], [6.983, 2.446, 12.712], [5.148, 8.707, 5.943], [6.307, 1.23, 8.376], [0.181, 9.492, 7.528], [2.9, 8.223, 10.564], [8.117, 4.784, 12.857], [9.575, 8.544, 9.658], [4.228, 7.162, 10.437], [7.328, 5.15, 9.296], [5.132, 10.328, 6.199], [1.404, 2.83, 14.259], [1.743, 5.409, 5.999], [5.978, 4.854, 8.441], [2.573, 7.956, 12.117], [0.517, 6.892, 7.806], [3.527, 1.795, 9.642], [8.44, 4.493, 14.419], [0.481, 6.482, 6.232], [0.49, 7.967, 5.446], [2.345, 2.781, 5.514], [3.814, 0.568, 5.654], [6.052, 9.031, 10.337], [1.647, 8.104, 9.562], [10.49, 2.357, 12.193], [2.765, 4.144, 6.369], [6.256, 7.944, 6.874], [7.682, 4.032, 10.408], [7.962, 10.149, 11.444], [8.501, 5.274, 8.111], [2.197, 0.929, 11.699], [6.557, 0.323, 5.536], [7.849, 10.387, 6.467], [6.325, 7.923, 14.354], [3.413, 9.702, 10.172], [1.267, 0.123, 5.342], [1.073, 2.496, 9.762], [5.297, 0.058, 7.825], [2.272, 2.344, 8.684], [1.971, 1.234, 7.555], [5.749, 4.013, 7.05], [7.004, 6.656, 6.255], [9.453, 9.525, 10.997], [9.922, 2.387, 23.223], [4.443, 3.776, 16.48], [7.052, 4.203, 20.02], [0.563, 6.015, 19.53], [9.867, 0.324, 18.766], [3.524, 4.135, 23.65], [2.081, 7.634, 22.128], [4.672, 5.884, 23.216], [2.959, 4.292, 17.902], [6.036, 7.927, 15.962], [4.582, 7.718, 19.607], [9.92, 5.886, 23.232], [5.922, 5.885, 21.631], [5.964, 0.634, 23.597], [8.124, 0.547, 18.027], [1.852, 7.664, 19.983], [8.772, 7.637, 23.658], [4.569, 3.915, 19.296], [8.775, 0.643, 23.658], [9.29, 8.166, 16.677], [8.773, 4.134, 23.653], [4.67, 9.381, 23.222], [0.519, 9.445, 19.578], [0.671, 9.379, 21.646], [2.858, 0.019, 14.897], [9.25, 9.311, 15.039], [1.815, 4.404, 19.68], [0.715, 4.137, 23.596], [7.063, 7.524, 19.975], [1.656, 6.3, 17.853], [5.258, 0.915, 15.555], [3.199, 9.383, 21.834], [9.787, 7.836, 19.536], [7.096, 4.039, 15.243], [3.12, 7.752, 18.104], [8.451, 2.387, 21.834], [0.715, 0.636, 23.596], [7.337, 7.636, 22.125], [1.891, 0.492, 20.049], [3.523, 7.634, 23.649], [9.922, 9.385, 23.233], [5.619, 5.827, 19.516], [8.45, 9.388, 21.847], [3.196, 5.884, 21.833], [5.757, 9.389, 19.511], [0.678, 2.385, 21.641], [1.789, 9.414, 17.997], [4.68, 0.82, 19.501], [0.67, 5.889, 21.644], [3.202, 2.383, 21.84], [5.964, 4.141, 23.597], [5.982, 2.482, 19.55], [3.524, 0.632, 23.653], [4.405, 9.432, 15.623], [2.63, 2.187, 17.436], [8.334, 0.397, 15.967], [9.521, 5.631, 18.283], [7.338, 0.637, 22.13], [7.201, 9.263, 18.115], [8.449, 5.887, 21.843], [5.963, 7.631, 23.592], [8.292, 7.344, 18.259], [7.335, 4.137, 22.124], [2.991, 0.556, 18.457], [4.67, 2.384, 23.229], [7.147, 0.614, 19.961], [5.924, 2.391, 21.646], [6.863, 5.866, 17.899], [0.714, 7.636, 23.606], [5.924, 9.38, 21.639], [2.086, 4.134, 22.124], [2.087, 0.633, 22.125], [4.212, 5.963, 17.895], [4.252, 5.934, 12.579], [9.263, 2.989, 14.486], [5.87, 6.414, 13.921], [7.232, 2.353, 17.938], [4.362, 9.549, 17.779], [0.459, 6.522, 15.975], [7.826, 8.423, 14.022], [3.431, 4.341, 13.889], [5.185, 8.937, 13.797], [0.454, 8.305, 14.676], [8.093, 4.283, 18.317], [10.422, 7.011, 13.022], [7.051, 1.88, 14.838], [5.607, 5.539, 16.08], [3.5, 2.19, 15.343], [1.61, 9.552, 13.39], [3.203, 7.852, 16.066]]}, "structure_after_r2SCAN": {"cell_angstrom": [10.5, 10.5, 29.0], "elements": "Si O O O O O O Si O Si O O Si O Si Si O O O O O O O Si O Si Si Si O Si O O Si O Si O O O Si Si O O O O O O Si Si O O O O O O Si Si O O O O O Si Si O O O O Si O Si O Si Hf O O Hf O O Hf Hf Hf O O Hf O O Hf O O O O O O Hf Hf O O Hf O O O O O O O O Hf O O Hf O O Hf Hf O O Hf O O O O O O Hf O Hf O O O Hf O O O Hf Hf Hf Hf O O O O O Hf Hf O Y O O O O Y O O O O Li Li Y Y Y Y O", "tags": "111010101010111010011001010101100011111010010110000111001101001101000001211112221112221121212212111211121112221221221211222121111212212121212222111111111111111111", "positions_angstrom": [[6.973, 3.999, 11.945], [1.769, 4.869, 16.026], [9.129, 5.925, 15.025], [4.388, 4.452, 6.227], [10.21, 8.987, 12.234], [7.135, 4.186, 6.16], [10.385, 0.763, 14.133], [8.097, 5.47, 6.535], [5.52, 4.69, 11.812], [2.338, 1.19, 5.971], [6.513, 1.229, 9.932], [5.652, 2.505, 7.604], [5.691, 7.6, 9.766], [6.93, 6.591, 10.04], [10.424, 2.341, 13.776], [0.326, 8.301, 8.596], [10.3, 0.423, 10.483], [5.387, 7.601, 8.205], [7.51, 8.94, 7.138], [4.959, 0.554, 11.661], [1.032, 5.911, 13.753], [2.685, 3.723, 7.939], [7.8, 0.941, 7.729], [0.707, 1.623, 11.009], [9.202, 10.196, 5.583], [6.402, 10.492, 10.979], [0.176, 9.542, 5.914], [1.801, 4.701, 14.405], [9.549, 5.746, 5.834], [3.584, 0.706, 10.794], [6.919, 2.594, 12.747], [5.148, 8.707, 5.943], [6.307, 1.23, 8.376], [0.181, 9.492, 7.528], [2.893, 8.302, 10.559], [8.046, 4.967, 12.775], [9.58, 8.584, 9.655], [4.197, 7.216, 10.408], [7.322, 5.17, 9.293], [5.132, 10.328, 6.199], [1.295, 3.088, 14.268], [1.743, 5.409, 5.999], [5.978, 4.854, 8.441], [2.63, 8.11, 12.132], [0.517, 6.892, 7.806], [3.532, 1.84, 9.631], [8.388, 4.724, 14.337], [0.481, 6.482, 6.232], [0.49, 7.967, 5.446], [2.345, 2.781, 5.514], [3.814, 0.568, 5.654], [6.027, 9.048, 10.352], [1.64, 8.113, 9.57], [10.479, 2.485, 12.149], [2.765, 4.144, 6.369], [6.256, 7.944, 6.874], [7.64, 4.053, 10.406], [7.948, 10.179, 11.427], [8.501, 5.274, 8.111], [2.155, 0.98, 11.662], [6.557, 0.323, 5.536], [7.849, 10.387, 6.467], [6.296, 8.247, 14.309], [3.382, 9.77, 10.105], [1.267, 0.123, 5.342], [1.066, 2.552, 9.735], [5.297, 0.058, 7.825], [2.272, 2.344, 8.684], [1.971, 1.234, 7.555], [5.749, 4.013, 7.05], [7.004, 6.656, 6.255], [9.454, 9.602, 10.974], [9.888, 2.794, 23.192], [4.394, 4.168, 16.424], [7.035, 4.589, 19.984], [0.56, 6.409, 19.499], [9.852, 0.665, 18.69], [3.49, 4.542, 23.618], [2.048, 8.041, 22.097], [4.639, 6.29, 23.185], [2.938, 4.67, 17.868], [6.029, 8.246, 15.92], [4.558, 8.097, 19.57], [9.886, 6.293, 23.2], [5.888, 6.292, 21.6], [5.93, 1.04, 23.566], [8.096, 0.911, 18.011], [1.836, 8.057, 19.937], [8.739, 8.044, 23.627], [4.559, 4.292, 19.243], [8.742, 1.05, 23.626], [9.223, 8.458, 16.651], [8.74, 4.541, 23.622], [4.637, 9.788, 23.19], [0.514, 9.828, 19.545], [0.638, 9.786, 21.615], [2.868, 0.347, 14.831], [9.202, 9.593, 15.023], [1.812, 4.81, 19.66], [0.681, 4.544, 23.565], [7.03, 7.911, 19.957], [1.647, 6.668, 17.805], [5.192, 1.283, 15.662], [3.166, 9.79, 21.803], [9.775, 8.215, 19.511], [7.047, 4.342, 15.187], [3.103, 8.129, 18.055], [8.418, 2.794, 21.803], [0.682, 1.043, 23.565], [7.304, 8.043, 22.093], [1.866, 0.884, 20.013], [3.49, 8.041, 23.617], [9.889, 9.792, 23.202], [5.591, 6.207, 19.488], [8.417, 9.795, 21.816], [3.162, 6.291, 21.801], [5.723, 9.772, 19.487], [0.645, 2.792, 21.609], [1.78, 9.804, 17.961], [4.666, 1.208, 19.475], [0.636, 6.296, 21.613], [3.169, 2.79, 21.808], [5.931, 4.548, 23.565], [5.972, 2.87, 19.513], [3.491, 1.039, 23.621], [4.424, 9.805, 15.613], [2.624, 2.565, 17.434], [8.273, 0.672, 15.952], [9.529, 6.012, 18.22], [7.304, 1.044, 22.098], [7.178, 9.628, 18.105], [8.416, 6.294, 21.812], [5.93, 8.038, 23.561], [8.265, 7.722, 18.271], [7.301, 4.544, 22.093], [2.979, 0.934, 18.44], [4.637, 2.791, 23.197], [7.134, 1.012, 19.922], [5.891, 2.798, 21.615], [6.852, 6.238, 17.882], [0.68, 8.043, 23.575], [5.891, 9.787, 21.608], [2.052, 4.541, 22.092], [2.054, 1.04, 22.094], [4.198, 6.34, 17.858], [4.184, 6.064, 12.563], [9.196, 3.215, 14.41], [5.753, 6.764, 13.865], [7.207, 2.719, 17.873], [4.356, 9.917, 17.763], [0.334, 6.772, 16.002], [7.83, 8.652, 13.98], [3.324, 4.518, 13.865], [5.256, 9.374, 13.794], [0.394, 8.542, 14.708], [8.082, 4.671, 18.291], [10.285, 7.202, 13.056], [6.987, 2.165, 14.906], [5.614, 5.887, 16.063], [3.434, 2.533, 15.336], [1.636, 9.683, 13.452], [3.195, 8.245, 16.015]]}, "run_times": ["melt and quench of 2 cells with the learned potential PET-MAD, 64 runs (162 atoms): 1,920 to 5,790 s each on 4 vCPUs (AMD EPYC, Intel Xeon).", "r²SCAN relaxation, 128 runs (162 atoms): 92 to 1,271 s each on 16 vCPUs (AMD EPYC, Intel Xeon).", "HSE06 single point, 4 runs (162 atoms): 438 to 804 s each on 16 vCPUs (AMD EPYC, Intel Xeon)."]}